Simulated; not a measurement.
{"formula": "AgCu2NbSe4", "space_group": "P-42m", "property": "point defect", "of": {"defect": "F on Se's site"}, "method": {"name": "HSE06 supercell at one k-point, with the atoms held where r²SCAN+rVV10 left them after a search in PBEsol, and corrected for its size", "program": "VASP 6.6.1, with our DFT code for the band gap and the permittivities, and pydefect 0.10.1 for the correction"}, "notes": ["Charges from +1 to −1 were calculated, in a supercell of 48 atoms whose images lie 10.0 Å apart. There, at one mean-value k-point, away from Γ, VASP relaxed twelve defect structures with PBEsol, and then, with r²SCAN+rVV10, the best at each charge that the defect held. A relaxation stops, often at its first step in the second functional, once it is predicted to gain under 4 meV more in the first or 8 meV in the second, and that gain is counted. One that runs out of steps may have up to 50 meV left. The size correction (after Kumagai and Oba) uses a static permittivity of 6.4 to 7.2 by axis.", "Only the nearest neighbours are listed, so longer bonds may be left out.", "The remaining notes are on the crystal's structure and ground state.", "r²SCAN+rVV10 puts Cu's and Ag's filled d levels too high, so such a compound's gap is typically 0.6 to 1.1 eV too narrow, and can close."], "structure": {"cell": {"a": 5.649, "c": 6.034}, "sites": [["Ag", "1a", 0, 0, 0], ["Cu", "2f", 0.5, 0, 0.5], ["Nb", "1c", 0, 0, 0.5], ["Se", "4n", 0.2566, 0.2566, 0.274]], "relaxed_in": "r²SCAN+rVV10", "starting_structure": "a calculated one, made by putting other elements into a structure from the Materials Project or the Crystallography Open Database and relaxing it with the learned potential PET-OMat"}, "values": {"host_band_gap_eV": 2.02, "stable_charges": [1, 0], "transition_levels": [{"charges": "+1/0", "above_valence_band_eV": 1.25, "below_conduction_band_eV": 0.77}]}, "ground_state": {"method": "r²SCAN+rVV10", "program": "our DFT code", "energy_above_hull_meV_per_atom": 0, "magnetic_order": "none"}, "notes_on_the_results": {"notes": ["VASP then ran HSE06 on four of the defect's structures and on the perfect cell, with the atoms held. Those are the states that were stable in r²SCAN or might become so, and the hybrid hasn't tested any other charge. The valence-band top is the perfect cell's highest level, moved by r²SCAN's step from its k-point to the true top, and the gap of 2.0 eV is HSE06's by our DFT code.", "As the Fermi level rises through the gap, the defect's charge goes from +1 to 0. (+1/0) lies 1.25 eV above the valence-band top and 0.77 eV below the conduction-band bottom. No negative state was found to be stable in the gap (though the crossing (0/−1) lies only 0.11 eV inside the conduction band).", "Counting from the valence-band top, the study from r²SCAN+rVV10's energies, in the same gap, has (+1/0) at 1.28 eV; (0/−1) unsettled at 1.91 eV. That study's energy at a charge of 0 isn't plain r²SCAN's, whose self-interaction tends to spread a carrier. The trapped electron's energy is taken from its orbital, as calculated in the same structure without that carrier.", "At a charge of +1, it has 1 Nb at 1.94 Å, where Se had 2 Cu at 2.42 Å, 1 Nb at 2.46 Å and 1 Ag at 2.63 Å (of which 1 Ag is now 2.96 Å away and 2 Cu are now 2.64 to 2.71 Å away), and lies 0.6 Å off the site. At a charge of 0, with one unpaired electron and 81% of the atoms' spin on one Nb, it has 1 Nb at 1.98 Å, 1 Cu at 2.47 Å and 1 Ag at 2.78 Å, where Se had 2 Cu at 2.42 Å, 1 Nb at 2.46 Å and 1 Ag at 2.63 Å (of which 1 Cu is now 3.06 Å away), and lies 0.7 Å off the site.", "With self-interaction taken out, the study in r²SCAN traps an electron 0.74 eV from the conduction-band bottom, at a charge of 0. Methods can differ by half an eV or more on such a carrier, even on one structure."], "on_the_method": {"known_error": "Twenty donors' levels were 0.13 eV from measured ones on average, but the eight deeper than 0.1 eV were 0.3 off and the worst 1.2."}}, "run_times": {"this_property": ["Our DFT code, r²SCAN single point, 2 runs (8 atoms): 7 s (48 k-points) and 19 s (192 k-points) on 4 vCPUs (AMD EPYC).", "Our DFT code, r²SCAN single point with band energies, 2 runs (8 atoms, 48 k-points): 14 s (bands at 20 k-points) and 38 s (bands at 41 k-points) on 4 vCPUs.", "Our DFT code, HSE06 single point with band energies (8 atoms, 5×5×5 k-mesh, bands at 7 k-points): 2.3 min on 16 vCPUs (Intel Xeon).", "Our DFT code, r²SCAN single point with band energies (8 atoms, 5×5×5 k-mesh, bands at 4 k-points): 8 s on 4 vCPUs (AMD EPYC).", "Our DFT code, r²SCAN DFPT Γ-point phonons, permittivity and Born charges with their ground state (8 atoms, 5×5×5 k-mesh, further k-points of its own for the field's response): 36 s on 16 vCPUs (Intel Xeon).", "pydefect, finite-size charge corrections, 21 runs: 2 to 3 s each on 4 vCPUs (AMD EPYC), summing to 44 s.", "Its runs, timed or not, include those on the perfect crystal, and the semilocal search for the defect's structures."]}}